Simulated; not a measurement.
{"formula": "PrFe4P12", "space_group": "Im-3", "property": "the elastic constants, and the bulk, shear and Young's moduli", "method": {"name": "small strains, starting from the crystal as relaxed in revPBE+D3", "program": "our DFT code", "run_in": "revPBE+D3", "as_run": ["Our DFT code strained the relaxed crystal, in revPBE+D3."], "in_general": "The cell is strained slightly along each independent direction, its atoms are relaxed, and the elastic constants are read from the stresses, in the ground state's own method and magnetic order. The moduli are Hill's means for a dense polycrystal at 0 K. They say how a perfect crystal gives at first, and nothing of when it yields or breaks. Our DFT code, VASP or ABINIT gives the forces and stresses, and our own scripts fit the constants to them. Outside our DFT code they also relax the atoms, and they correct VASP's stress for its cutoff.", "caveats": ["Our PAW files hold the 4f electrons of Pr in the core, as those of a trivalent ion, so its 4f moments and levels are left out unless a method treats that shell by name."]}, "notes": ["Our DFT code strained the relaxed crystal, in revPBE+D3."], "values": {"bulk_modulus_in_GPa": 179, "shear_modulus_in_GPa": 131, "Young's_modulus_in_GPa": 317}, "structure": {"cell": {"a": 7.681}, "sites": [["Pr", "2a", 0, 0, 0], ["Fe", "8c", 0.25, 0.25, 0.25], ["P", "24g", 0, 0.1522, 0.3538]], "relaxed_in": "revPBE+D3", "starting_structure": "a measured one from the Crystallography Open Database"}, "notes_on_the_results": {"notes": ["Elastic constants in GPa (atoms relaxed under strains of about 2%): C₁₁ = 371, C₁₂ = 83.8, C₄₄ = 124.", "A polycrystal, by Hill's mean: bulk modulus 179 GPa, shear modulus 131 GPa, Young's modulus 317 GPa, Poisson's ratio 0.21."]}, "run_times": {"this_calculation": ["Our DFT code, revPBE+D3 relaxation in a fixed cell for the elastic constants, 2 runs (17 atoms, 10×10×10 k-mesh, 5 steps): 75 to 79 s each on 16 vCPUs (AMD EPYC)."]}}